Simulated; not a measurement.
{"formula": "CuNi5S8", "space_group": "F-43m", "property": "magnetic ground state among collinear orders", "method": {"name": "r²SCAN", "program": "dft", "known_error": "On metals of V to Ni other than oxides and halides in our tests, it told rightly whether a magnet has a net moment or is an antiferromagnet in 82 of 96, made strong magnets' net moments 14% too large on average, and gave moments to 13 of 22 that have no magnetic order. Its competing phases and elements may have used any of our builds. Put on one zero, their energies agreed within 0.13 meV per atom in nine of ten, but about one magnetic run in fifty ended in another state."}, "notes": ["The moments are spins alone, and a site's is that within a sphere whose radius is about 0.4 of its atom's shortest bond.", "A label such as Ni1 counts that element's sites, in the structure's order.", "The polarisation is averaged over about 0.1 eV.", "Moments that are too large can reverse the polarisation's sign, as they do in iron.", "In our tests r²SCAN made most magnetic metals' net moments too large, a few by over half. A weak moment can be several times too large, and even a large one may not be real.", "Without a U, r²SCAN can turn an insulating sulfide or selenide with moments into a metal, as r²SCAN did GaV₄S₈ in our tests, though most such metals had no gap in HSE06 either."], "caution": "Some of these results are doubtful; see the notes after them.", "values": {"magnetic_order": "ferrimagnetic", "kind_of_order_is_decided_in_this_method": true, "net_moment_μB_per_formula_unit": 1.11, "magnetisation_T": 0.061, "site_moments_μB": {"Cu": -0.05, "Ni1": -0.64, "Ni2": 0.5, "S1": -0.04}, "spin_polarisation_at_fermi_level_percent": 77, "list_of_orders": [{"order": "the ground state's order (spins opposed in none of the Ni2–Ni2 pairs at 3.35 Å and all of the Ni1–Ni2 pairs at 3.93 Å)", "energy_meV_per_magnetic_atom": 0}, {"order": "spins opposed in 1/4 of the Ni2–Ni2 pairs at 3.35 Å and 3/4 of the Ni1–Ni2 pairs at 3.93 Å (0.2 to 0.5 μB on Ni)", "energy_meV_per_magnetic_atom": 16.2}, {"order": "no moments", "energy_meV_per_magnetic_atom": 19.4}]}, "structure": {"cell": {"a": 9.487}, "sites": [["Cu", "4a", 0, 0, 0], ["Ni", "4c", 0.25, 0.25, 0.25], ["Ni", "16e", 0.6249, 0.6249, 0.6249], ["S", "16e", 0.3836, 0.3836, 0.3836], ["S", "16e", 0.8644, 0.8644, 0.8644]], "relaxed_in": "r²SCAN", "starting_structure": "a calculated one from the Alexandria database"}, "ground_state": {"method": "r²SCAN", "program": "dft", "energy_above_hull_meV_per_atom": 4}, "notes_on_the_results": {"notes": ["By their coarse meshes of k-points, the list's energies can be several meV off.", "Spins are parallel out to 3.35 Å, and opposed in all of the Ni1–Ni2 pairs at 3.93 Å.", "This is the lowest state found from 11 collinear starts. The list's distances and energies, per Ni, are from rougher runs with fewer k-points, on the structure relaxed from parallel spins. Some spins of a parallel start turned over by themselves, so there is no relaxed parallel state to compare with.", "It isn't a half-metal: the minority spin has a gap of 0.06 eV, but the Fermi level lies 0.10 eV below it."]}}